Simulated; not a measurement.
{"title": "I* + H* → HI(g), at facing atoms of two dimer rows (Ge–I and Ge–H) on otherwise H-covered Si(001)-2×1", "sort": "recombinative desorption", "process": "epitaxy on Si from the vapour, or its doping, pretreatment or contamination", "equation": "I* + H* → HI(g)", "surface": "H-covered Si(001)-2×1: rows of dimers, eight to a cell. Each dangling bond bears H, except at the reacting site. The site is facing atoms of two dimer rows (Ge and Ge), of which the first bears I and the second H. In the equation, * marks a group on the surface.", "series": [{"series": "recombinative desorption, as the reaction changes (crystal: Si; face: (001)-2×1; cover of the other sites: H; site: facing atoms of two dimer rows; site's atoms: Ge and Ge)", "what_changes": "the reaction", "here": "I* + H* → HI(g), at facing atoms of two dimer rows (Ge–I and Ge–H)"}, {"series": "recombinative desorption, as the site changes (reaction: I* + H* → HI(g); crystal: Si; face: (001)-2×1; cover of the other sites: H; site's atoms: Ge and Ge)", "what_changes": "the site", "here": "at facing atoms of two dimer rows (Ge–I and Ge–H)"}, {"series": "recombinative desorption, as the site's atoms change (reaction: I* + H* → HI(g); crystal: Si; face: (001)-2×1; cover of the other sites: H; site: facing atoms of two dimer rows)", "what_changes": "the site's atoms", "here": "at facing atoms of two dimer rows (Ge–I and Ge–H)"}, {"series": "recombinative desorption, as the cover of the other sites changes (reaction: I* + H* → HI(g); crystal: Si; face: (001)-2×1; at facing atoms of two dimer rows (Ge–I and Ge–H))", "what_changes": "the cover of the other sites", "here": "H"}], "method": {"slab": "The slab has 7 atomic layers, and was built at the bulk's r²SCAN+rVV10 lattice constants. Its lowest two layers are held, as is the underside's ending of H. The top's reconstruction and cover were chosen, and weren't tested against others. For this record DFT relaxed all but the 64 held atoms of the slab's 160 (Ge₂Si₁₁₀H₄₇I), in a periodic cell of 15.37 by 15.37 Å at 90° (2.36 nm²) that is 25 Å high. Any DFT that went into making the slab beforehand, as for its lattice constants, was done in our DFT code, another plane-wave PAW code.", "dft": "Plane-wave PAW DFT in VASP 6.6.1, with a cutoff of 500 eV, the single k-point (0.25, 0.25), Gaussian smearing of 0.02 eV and a dipole correction. Each gas is one molecule in a box, at the same cutoff. The PAW datasets are VASP's Ge_d, H_GW, I and Si, whose projectors are applied in real space on slabs. Structures were converged on r²SCAN+rVV10's own forces, to 0.03 eV/Å unless a doubt says otherwise, by our optimiser, in which a learned potential only chooses the next point. Each energy is then a single point from a fresh start, with its total moment held at a whole number. Where a closed shell on a slab had orbitals that polarise easily, or a narrow gap, a start with opposed moments was tried too, and a triplet if that won, if the gap was narrow or, in r²SCAN+rVV10, if one atom had filled and empty levels close together. A molecule with a small gap was tried at other total moments. Other methods began from r²SCAN+rVV10's moments, and on a slab kept an open shell's total. The lowest state is given, and that search can miss a lower one. The values in HSE06-D3(BJ), rev-vdW-DF2 and RPBE are such single points on r²SCAN+rVV10's structures, and not those methods' own minima or saddles. RPBE has no dispersion term, so can put a state that dispersion binds, as it does a large adsorbed molecule, far too high. Short launches in RPBE start each run, seed its spins, and print the charges of r²SCAN+rVV10's orbitals, which they then hold still. Their energies and forces, of which VASP can warn, aren't used.", "search": "Paths were searched with the potential PET-MAD (PET-MAD-S 1.6, learned from r²SCAN without spin), with D3(BJ) added. From 1 choice of reacting atoms it relaxed 80 poses with the bonds half made, tried to climb from 1 of them to saddles, and drove the bonds from 10 other starts, and found 10 paths, repeats included. A path, or another reaction altogether, may exist.", "zero_point_terms": "They are harmonic, from the vibrations of 12 atoms at and around the reacting bonds, with all the others held. Each is for r²SCAN+rVV10's own states, and needn't suit a method whose value is between others. DFT's are from central differences of 0.03 Å, which soften the turning of an X–H, so that a free H₂'s or HF's reads up to about 200i cm⁻¹. "}, "known_errors": ["This sort of step missed our check against measurements. Against 6 measured barriers to the desorption of H₂ from Si, Ge and diamond, and of HCl and HBr from Ge, with zero-point terms added and the lowest of our mechanisms for each, r²SCAN+rVV10 was off by 0.33 eV on average (15% of their mean size), and too high in 4. On the same structures the error was 0.34 eV (15%) in HSE06-D3(BJ), 0.43 eV (19%) in rev-vdW-DF2, 0.49 eV (21%) in RPBE. Of 8 differences over 0.3 eV between those cases, r²SCAN+rVV10 had the right sign in 8, and was off by 0.63 eV (39%) on average. Most of the references rest on desorption peaks with an assumed prefactor, and are uncertain by about 15%. The largest misses, on diamond, are each for one mechanism. These checks, and any counts of repeated searches, are from calculations in our DFT code, another code. On our DFT code's structures for 81 cases, VASP's barriers and energies differed from that code's by a mean 0.016 eV in r²SCAN+rVV10 (1.4% of their mean size), by 0.009 eV or less in HSE06-D3(BJ) and RPBE (under 1%), and by 0.031 eV in rev-vdW-DF2 (3%). In the 38 quickest of 64 cases that were repeated whole, r²SCAN+rVV10's values differed by a median 0.013 eV (1%). But three of those searches ended with another path or site, and had values up to fourfold, or 1.5 eV, apart.", "In 94 random steps of this kind, a second search with two to four times the tries found a path more than 0.1 eV lower, or one with no barrier, in 6, where barriers averaged 1.0 eV. Six slower ones hadn't ended, and neither search can find a mechanism that wasn't among its routes.", "In our DFT code, a finer k-mesh moved barriers and reaction energies by under 0.01 eV on average (under 1%), and by 0.17 eV at most.", "Energies are electronic ones, extrapolated to no smearing, with no zero-point, thermal or entropy terms and no spin–orbit coupling. They hold for this slab and coverage, and the slab's size wasn't varied for this case."], "reacting_bonds": {"where_the_product's_search_began": "the two groups join and leave", "bonds_to_form": ["I159–H160"], "bonds_to_break": ["Ge10–H160"], "bonds_free_to_break_or_stay": ["Ge11–I159"]}, "outcome": "No path for this step was found, so the barrier is unknown. One search ended thus: “The search hadn't ended after 52 DFT calculations.” The product is the lowest that a separate search with the potential found, relaxed by DFT.", "values": [{"quantity": "barrier", "definition": "No path was found.", "eV": null}, {"quantity": "reaction energy", "definition": "The energy of the products apart less that of the surface before the step. It's negative where the step releases energy. The surface after is the lowest of 3 relaxed forms.", "eV": {"r²SCAN+rVV10": 2.75, "HSE06-D3(BJ)": 2.89, "rev-vdW-DF2": 2.7, "RPBE": 2.22}, "agreement": "The slab's 3 methods with dispersion agree on the sign, and span 0.19 eV, or 7% of r²SCAN+rVV10's value. RPBE, without dispersion, has the same sign as r²SCAN+rVV10.", "zero_point_term_to_add_eV": {"r²SCAN+rVV10": -0.08}}], "notes": ["HSE06-D3(BJ)'s exact exchange is on VASP's coarser grid (PRECFOCK = Fast). "], "states": {"about": "All of these are r²SCAN+rVV10's, unless a key names another method. An atom's number is its place in the cell, and a bonded neighbour is any atom within about 1.3 times the sum of the covalent radii, which at a saddle can be a mere contact. Energies count from the surface before the step, with any arriving gas far away. Stiff vibrations are the harmonic ones above 1300 cm⁻¹, of the atoms around the reacting bonds alone. An atom's moment is that within its Voronoi cell. A slab's gap and edges are those of the whole thin slab at its k-points, surface states and underside included, so they aren't the material's own. Those points omit Γ, so they can overstate even the slab's gap, and serve only to compare states. Where a molecule has no bound empty level, its LUMO is a state of its box. The dipole is the whole cell's, and is positive where its positive end is on top. Bader's charges are left out where their basins were doubtful, and on a slab with covalent bonds between like atoms, where their signs can mislead. Hirshfeld's are on another scale, and are usually several times smaller. ", "in_order": [{"state": "the surface before the step", "is": "a minimum", "energy_eV": 0.0, "lengths_Å": {"I159–H160": 3.84, "Ge10–H160": 1.54, "Ge11–I159": 2.56}, "stiff_vibrations_per_cm": [2078, 2160, 2170], "bonded_neighbours_Å": {"Ge10": "H160 1.54, Si26 2.39, Si22 2.39, Si9 2.45", "Ge11": "Si27 2.39, Si23 2.39, Si12 2.45, I159 2.56", "I159": "Ge11 2.56", "H160": "Ge10 1.54"}, "hirshfeld_charges_e": {"Ge10": 0.05, "Ge11": 0.05, "I159": -0.1, "H160": -0.06}, "gap_eV": {"r²SCAN+rVV10": 1.98, "HSE06-D3(BJ)": 2.41}, "band_edges_from_the_vacuum_eV": {"r²SCAN+rVV10": {"highest_filled": -5.52, "lowest_empty": -3.54}, "HSE06-D3(BJ)": {"highest_filled": -5.77, "lowest_empty": -3.36}}, "dipole_e_Å": 0.01}, {"state": "the surface after the step", "is": "a minimum", "stiff_vibrations_per_cm": [2159, 2162], "bonded_neighbours_Å": {"Ge10": "Si26 2.39, Si22 2.39, Si9 2.45", "Ge11": "Si23 2.39, Si27 2.39, Si12 2.45"}, "hirshfeld_charges_e": {"Ge10": 0.01, "Ge11": 0.01}, "moments_muB": {"cell": 0.0, "Ge11": 0.6, "Ge10": -0.6}, "gap_eV": {"r²SCAN+rVV10": 1.02, "HSE06-D3(BJ)": 1.39}, "band_edges_from_the_vacuum_eV": {"r²SCAN+rVV10": {"highest_filled": -5.1, "lowest_empty": -4.09}, "HSE06-D3(BJ)": {"highest_filled": -5.29, "lowest_empty": -3.9}}, "dipole_e_Å": 0.19}, {"state": "the leaving gas", "is": "a molecule of HI", "lengths_Å": {"I159–H160": 1.61}, "stiff_vibrations_per_cm": [2343], "bonded_neighbours_Å": {"I159": "H160 1.61", "H160": "I159 1.61"}, "hirshfeld_charges_e": {"I159": -0.04, "H160": 0.04}, "homo_lumo_gap_eV": {"r²SCAN+rVV10": 5.61, "HSE06-D3(BJ)": 6.19}}]}, "structures": {"about": "Positions in Å of the reacting groups and the atoms that hold them, with the vacuum along +z. The slab is periodic in its plane, so two bonded atoms may be printed a cell apart. The minima and saddles are r²SCAN+rVV10's.", "the surface before the step": "Si9 0.69 7.69 14.99; Ge10 3.13 7.69 15.03; Ge11 8.41 7.69 14.94; Si12 10.87 7.69 14.99; Si22 3.73 5.75 13.77; Si23 7.79 5.72 13.74; Si26 3.73 9.63 13.77; Si27 7.79 9.66 13.74; I159 7.43 7.69 17.31; H160 3.68 7.69 16.46", "the surface after the step": "Si9 0.67 7.69 14.98; Ge10 3.12 7.69 15.00; Ge11 8.41 7.69 14.99; Si12 10.86 7.69 14.98; Si22 3.75 5.74 13.75; Si23 7.79 5.74 13.75; Si26 3.75 9.63 13.75; Si27 7.78 9.64 13.75"}, "run_times": ["relaxations with the learned potential PET-MAD and D3(BJ) (160 atoms): 36 s on 8 vCPUs (Intel Xeon).", "search for the step's paths with the learned potential PET-MAD and D3(BJ) (160 atoms): 1,018 s on 16 vCPUs (AMD EPYC).", "r²SCAN+rVV10 relaxation in VASP, with the learned potential PET-MAD choosing the steps, 4 runs (158 to 160 atoms): 644 to 3,259 s each on 32 vCPUs (AMD EPYC).", "r²SCAN+rVV10 single point in VASP, after a rough start in RPBE, 5 runs (158 to 160 atoms): 718 to 5,442 s each on 32 vCPUs (AMD EPYC, Intel Xeon).", "r²SCAN+rVV10 search for saddles and their ends in VASP, with the learned potential PET-MAD choosing the steps (160 atoms): 86,954 s on 32 vCPUs (Intel Xeon).", "search for the lowest product with the learned potential PET-MAD and D3(BJ) (160 atoms): 113 s on 16 vCPUs (Intel Xeon).", "r²SCAN+rVV10 relaxation of a molecule in VASP, with the learned potential PET-MAD choosing the steps (2 atoms): 78 s on 8 vCPUs (AMD EPYC).", "r²SCAN+rVV10 single point of a molecule in VASP, after a rough start in RPBE (2 atoms): 108 s on 8 vCPUs (AMD EPYC).", "rev-vdW-DF2 single point of a molecule in VASP, after a rough start in RPBE (2 atoms): 39 s on 8 vCPUs (AMD EPYC).", "RPBE single point of a molecule in VASP, after a rough start in RPBE (2 atoms): 18 s on 8 vCPUs (Intel Xeon).", "HSE06-D3(BJ) single point of a molecule in VASP, after a rough start in RPBE (2 atoms): 26 s on 8 vCPUs (Intel Xeon).", "rev-vdW-DF2 single point in VASP, after a rough start in RPBE, 2 runs (158 to 160 atoms): 409 to 872 s each on 16 vCPUs (AMD EPYC, Intel Xeon).", "RPBE single point in VASP, after a rough start in RPBE, 2 runs (158 to 160 atoms): 324 to 1,112 s each on 16 vCPUs (AMD EPYC, Intel Xeon).", "HSE06-D3(BJ) single point in VASP, after a rough start in RPBE, 2 runs (158 to 160 atoms): 1,026 to 3,209 s each on 32 vCPUs (AMD EPYC).", "r²SCAN+rVV10 force constants by finite differences in VASP, 2 runs (158 to 160 atoms): 12,371 to 28,774 s each on 32 vCPUs (AMD EPYC).", "r²SCAN+rVV10 force constants by finite differences in VASP (2 atoms): 302 s on 8 vCPUs (Intel Xeon)."]}